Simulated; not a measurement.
{"formula": "Y4Ta2Ga3C3", "space_group": "C2/c", "property": "electric field gradients and quadrupole couplings", "method": {"name": "r²SCAN", "program": "dft", "known_error": "In our tests on 74 crystals, 83 quadrupole couplings of various elements lay typically 10% from the measured ones, and within 25% four times in five, though small ones can be far off."}, "notes": ["The gradients are for atoms at rest. Vzz is the tensor's principal value of largest size. A coupling is the size of eQVzz/h, for the isotope's tabulated quadrupole moment Q (Stone, IAEA, INDC(NDS)-0833, 2021). A site's number counts its element's sites in the structure's order.", "Spin–orbit coupling is left out, which can move the gradients at and beside Ta. In our tests it moved some heavy elements' by next to nothing, and Bi's in Bi₂Se₃ by over half."], "caution": "Some of these results are doubtful; see the notes after them.", "values": {"sites": {"Y1": {"Vzz_1e21_V_per_m2": 2.82, "asymmetry": 0.68}, "Y2": {"Vzz_1e21_V_per_m2": 2.72, "asymmetry": 0.68}, "Ta": {"Vzz_1e21_V_per_m2": 10.7, "asymmetry": 0.2, "isotope": "181Ta", "quadrupole_coupling_size_MHz": 820, "highest_NQR_line_MHz": 175}, "Ga1": {"Vzz_1e21_V_per_m2": -11.7, "asymmetry": 0.81, "Vzz_axis": "at 89° to its shortest bond (to Ga)", "isotope": "69Ga", "quadrupole_coupling_size_MHz": 48.3, "highest_NQR_line_MHz": 26.7}, "Ga2": {"Vzz_1e21_V_per_m2": -11.7, "asymmetry": 0.87, "Vzz_axis": "at 88° to its shortest bond (to Ga)", "isotope": "69Ga", "quadrupole_coupling_size_MHz": 48.5, "highest_NQR_line_MHz": 27.1}, "C1": {"Vzz_1e21_V_per_m2": -1.36, "asymmetry": 0.26}, "C2": {"Vzz_1e21_V_per_m2": 1.0, "asymmetry": 0.05}}}, "structure": {"cell": {"a": 10.355, "b": 6, "c": 14.399, "beta": 104.64}, "sites": [["Y", "8f", 0.1198, 0.0748, 0.1053], ["Y", "8f", 0.2086, 0.0898, 0.3948], ["Ta", "8f", 0.0635, 0.4111, 0.926], ["Ga", "4e", 0, 0.8312, 0.25], ["Ga", "8f", 0.1234, 0.4611, 0.2477], ["C", "4c", 0.25, 0.25, 0], ["C", "8f", 0.0736, 0.279, 0.4999]], "relaxed_in": "r²SCAN", "starting_structure": "a calculated one from the Open Quantum Materials Database"}, "ground_state": {"method": "r²SCAN", "program": "dft", "energy_above_hull_meV_per_atom": 46, "magnetic_order": "none"}, "notes_on_the_results": {"notes": ["By Löwdin's projections, Ga1's p orbital along the axis of Vzz holds 1.02 electrons, and the two across it 0.71 each on average; Ga2's p orbital along the axis of Vzz holds 1.02 electrons, and the two across it 0.71 each on average. These counts move charge from anions to cations, so they compare only between sites with like neighbours, and to about 0.03 electron. In our tests such counts followed large changes of a gradient, but not always those of about 10%.", "At Y1, Y2, Ta, C1 and C2, a coarser mesh of k-points may change the gradient by up to a quarter, or by 0.04 × 10²¹ V/m² where it is small.", "Where the asymmetry is near 1, Vzz's sign and axis say little."]}, "run_times": {"this_property": ["r²SCAN single point with electric field gradients, 2 runs (24 atoms): 37 s (243 k-points) and 1.8 min (484 k-points) on 16 vCPUs (Intel Xeon).", "r²SCAN single point (24 atoms, 243 k-points): 81 s on 16 vCPUs (Intel Xeon).", "Together these used 60 vCPU-minutes."]}}